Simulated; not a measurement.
{"formula": "FePt2", "space_group": "Cmcm", "property": "magnetic ground state among collinear orders", "method": {"name": "r²SCAN", "program": "dft", "known_error": "On metals of V to Ni other than oxides and halides in our tests, it told rightly whether a magnet has a net moment or is an antiferromagnet in 82 of 96, made strong magnets' net moments 14% too large on average, and gave moments to 13 of 22 that have no magnetic order. Its competing phases and elements may have used one too. Put on one zero, their energies agreed within 0.13 meV per atom in nine of ten, but about one magnetic run in fifty ended in another state."}, "notes": ["The moments are spins alone, and a site's is that within a sphere whose radius is about 0.4 of its atom's shortest bond.", "A label such as Pt1 counts that element's sites, in the structure's order.", "The values with spin–orbit coupling rest on a further run, with no atom moved and the spins started along c. All the others leave it out.", "Moments that are too large can reverse the polarisation's sign, as they do in iron.", "r²SCAN puts the magnetic metals Cr, Fe and Co too low in energy beside many of their compounds, so one that has been made can seem unstable, most of all where that element is among its competing phases.", "In our tests r²SCAN made most magnetic metals' net moments too large, a few by over half. A weak moment can be several times too large, and even a large one may not be real."], "caution": "Some of these results are doubtful; see the notes after them.", "structure": {"cell": {"a": 3.81, "b": 11.589, "c": 3.928}, "sites": [["Fe", "4c", 0, 0.0856, 0.25], ["Pt", "4c", 0, 0.4216, 0.25], ["Pt", "4c", 0, 0.746, 0.25]], "relaxed_in": "r²SCAN", "starting_structure": "a calculated one from the Alexandria database"}, "values": {"magnetic_order": "ferromagnetic", "kind_of_order_is_decided_in_this_method": true, "net_moment_μB_per_formula_unit": 3.94, "magnetisation_T": 1.06, "site_moments_μB": {"Fe": 3.38, "Pt1": 0.36, "Pt2": 0.35}, "spin_polarisation_at_fermi_level_percent": -50, "with_spin_orbit": {"sizes_of_spin_moments_μB": {"Fe": 3.38, "Pt": 0.35}, "net_spin_moment_μB_per_formula_unit": 3.95}, "without_it_on_the_same_k_points": {"sizes_of_spin_moments_μB": {"Fe": 3.4, "Pt": 0.37}, "net_spin_moment_μB_per_formula_unit": 4.0}, "list_of_orders": [{"order": "parallel spins", "energy_meV_per_magnetic_atom": 0}, {"order": "spins opposed in half of the Fe–Fe pairs at 2.79 Å, none at 3.81 Å, half at 4.69 Å and all at 6.10 Å", "energy_meV_per_magnetic_atom": 65}, {"order": "spins opposed in half of the Fe–Fe pairs at 2.79 Å, none at 3.81 Å, half at 4.69 Å and none at 6.10 Å", "energy_meV_per_magnetic_atom": 86}, {"order": "spins opposed in none of the Fe–Fe pairs at 2.79 Å, none at 3.81 Å, all at 4.69 Å and all at 6.10 Å", "energy_meV_per_magnetic_atom": 88}, {"order": "spins opposed in all of the Fe–Fe pairs at 2.79 Å, all at 3.81 Å, half at 4.69 Å and half at 6.10 Å", "energy_meV_per_magnetic_atom": 100}]}, "ground_state": {"method": "r²SCAN", "program": "dft", "energy_above_hull_meV_per_atom": 16}, "notes_on_the_results": {"notes": ["By their coarse meshes of k-points, the list's energies can be several meV off.", "The polarisation is averaged over about 0.1 eV, and is negative since it favours the minority spin.", "Another structure of this formula, one from Alexandria in space group I4/mmm, lies 13 meV per atom below the crystal.", "This is the lowest state found from 11 collinear starts. The list's distances and energies, per Fe, are from rougher runs with fewer k-points, on the structure relaxed from parallel spins. With the two compared states relaxed and with the full k-points, the best other state lies 54 meV per Fe higher. The list leaves out further states, from +94 up."]}}